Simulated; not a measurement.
{"formula": "Sr2PdCu", "space_group": "R3m", "property": "one free layer's structure and bands, and the energy to peel it off the crystal", "method": {"name": "r²SCAN+rVV10", "program": "dft", "known_error": "Layers with moments or a Hubbard U are all but untested against measurement, and in our tests of r²SCAN+rVV10 on others its exfoliation energies lay within the wide scatter of measurements for three crystals and 35% under the one measurement for a fourth, and of gapless layers only graphene has been compared, whose work function it put 0.3 eV too low."}, "notes": ["The layer's values leave out spin–orbit coupling.", "r²SCAN can give a metal moments that the real one lacks, so the layer's may be false, and so may the bands that it has with them.", "The layer was relaxed with about 14 Å of vacuum between its images, keeping its symmetry, and wasn't tested for distortions or unstable vibrations. Its cell is converged to about 0.3% by its stress, with any steps made between relaxations in fixed cells.", "The space group and the ground state are the bulk crystal's, as are the sizes of the errors in the later notes, though their warnings about the method hold for the layer too."], "caution": "Some of these results are doubtful; see the notes after them.", "structure": {"free_layer": {"layer_group_in_its_standard_setting": "p-6m2", "cell": {"a": 4.385, "b": 4.385, "gamma": 120.0}, "columns": ["element", "x", "y", "height_Å"], "atoms": [["Sr", 0.0, 0.0, -1.902], ["Sr", 0.0, 0.0, 1.902], ["Pd", 0.3333, 0.6667, 0.0], ["Cu", 0.6667, 0.3333, 0.0]], "relaxed_in": "r²SCAN+rVV10"}, "bulk_crystal": {"cell": {"a": 4.348, "c": 23.175}, "sites": [["Sr", "3a", 0, 0, 0], ["Sr", "3a", 0, 0, 0.1691], ["Pd", "3a", 0, 0, 0.4176], ["Cu", "3a", 0, 0, 0.7515]], "relaxed_in": "r²SCAN+rVV10", "starting_structure": "a guess, made by putting other elements into a known structure and scaling its cell"}}, "values": {"exfoliation_energy_meV_per_Å2": 44.0, "exfoliation_energy_meV_per_atom": 180, "layer_band_gap_eV": 0.0, "layer_states_at_fermi_level_per_eV_per_atom": 0.45, "layer_work_function_eV": 2.83, "layer_magnetic_order": "ferromagnetic", "layer_net_moment_μB_per_formula_unit": 0.5, "layer_thickness_between_outermost_nuclei_Å": 3.8, "layer_strain_when_freed_percent": 0.8, "layer_spacing_in_the_crystal_Å": 7.73, "shortest_contact_between_layers_Å": 4.56}, "ground_state": {"method": "r²SCAN+rVV10", "program": "dft", "energy_above_hull_meV_per_atom": 22, "magnetic_order": "none"}, "notes_on_the_results": {"notes": ["Those differ slightly, which adds to the error of any difference between the runs, and can by itself fail a check.", "Unlike the crystal, the free layer has moments, from a start with parallel spins, which alone was tried.", "The shortest contact between the crystal's layers is Sr–Sr, which may be partly a chemical bond, unlike those in the van der Waals crystals of our tests.", "The remaining notes are on the crystal's structure and ground state.", "Another structure of this formula, one from OQMD in space group P2_1/m, lies 12 meV per atom below the crystal."]}, "run_times": {"this_property": ["r²SCAN+rVV10 single point (4 atoms, 1,521 k-points): 59 s on 4 vCPUs (AMD EPYC).", "r²SCAN+rVV10 single point (4 atoms, 1,521 k-points): 32 s on 16 vCPUs (AMD EPYC).", "r²SCAN+rVV10 single point, 4 runs (4 atoms, 169 k-points, cell with vacuum): from 21 s to 3.1 min (spin-polarised) on 4 vCPUs, summing to 5.6 min.", "r²SCAN+rVV10 relaxation in a fixed cell, 3 runs (4 atoms, 169 k-points, spin-polarised, cell with vacuum): from 48 s (3 steps) to 61 s (4 steps) on 16 vCPUs (AMD EPYC), summing to 2.8 min.", "r²SCAN+rVV10 single point with band energies (4 atoms, 169 k-points, bands at 90 k-points, spin-polarised, cell with vacuum): 36 s on 16 vCPUs (AMD EPYC).", "r²SCAN+rVV10 single point with band energies (4 atoms, 169 k-points, bands at 36 k-points, spin-polarised, cell with vacuum): 75 s on 4 vCPUs (AMD EPYC).", "Together these used 94 vCPU-minutes."]}}